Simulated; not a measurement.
{"formula": "V2Pd4Pt3", "space_group": "C2/m", "property": "magnetic moments under pressure", "method": {"name": "r²SCAN, from cells of slightly less and more volume with the shape and atoms relaxed, at 0 K", "program": "dft", "known_error": "In our tests of r²SCAN on three strongly magnetic metals, the net moment's fall with pressure was within 12% of the measured one in two of them, but three times too small in YFe₂, and in 29 crystals whose d ln m/d ln V was 1 or more, another meta-GGA found no magnetic order in half, and typically differed by a factor of two in the rest."}, "notes": ["The values leave out spin–orbit coupling.", "The remaining notes are on the crystal's structure and ground state.", "r²SCAN can give a metal moments that are too large, or that the real one lacks, and can choose the wrong order."], "structure": {"cell": {"a": 8.792, "b": 3.86, "c": 8.235, "beta": 109.73}, "sites": [["V", "4i", 0.3308, 0, 0.7723], ["Pd", "4i", 0.0015, 0, 0.6714], ["Pd", "4i", 0.3331, 0, 0.1075], ["Pt", "2a", 0, 0, 0], ["Pt", "4i", 0.328, 0, 0.4402]], "relaxed_in": "r²SCAN", "starting_structure": "a calculated one from the Alexandria database"}, "values": {"log_moment_slope_with_log_volume": 4.52, "hydrostatic_bulk_modulus_GPa": 207}, "ground_state": {"method": "r²SCAN", "program": "dft", "energy_above_hull_meV_per_atom": 44, "magnetic_order": "antiferromagnetic"}, "notes_on_the_results": {"notes": ["With 2% less and more volume (steps of 0.02 in ln V), and the shape and atoms relaxed, in the same magnetic order, the pressure changes by +4.38 and −3.91 GPa, which is a bulk modulus of 207 GPa. Each 1% of volume changes a by 0.33%, b by 0.36% and c by 0.31%, and the angles too.", "The integral of the spin density's size, which is 0.39 μB per atom, changes by −9.45% when squeezed and by +8.63% when stretched, so d ln m/d ln V is 4.52."]}, "run_times": {"this_property": ["r²SCAN relaxation in a fixed cell, 11 runs (18 atoms, 360 k-points, spin-polarised): from 91 s (2 steps) to 6.1 min (4 steps) on 16 vCPUs, summing to 36 min."]}}